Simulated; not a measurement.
{"formula": "Ca5Ga2As6", "space_group": "Pbam", "property": "point defect", "of": {"defect": "Sn on As's site", "site": ["As", "4h", 0.019, 0.407, 0.5]}, "method": {"name": "HSE06 supercell at one k-point, with the atoms held where r²SCAN left them after a search in PBEsol, and corrected for its size", "program": "VASP 6.6.1, with our DFT code for the band gap and the permittivities, and pydefect 0.10.1 for the correction"}, "notes": ["Only the nearest neighbours are listed, so longer bonds may be left out."], "caution": "Some of these results are doubtful; see the notes after them.", "values": {"host_band_gap_eV": 0.7, "stable_charges": null, "transition_levels": [{"charges": "+1/-1", "above_valence_band_eV": null, "below_conduction_band_eV": null}]}, "structure": {"cell": {"a": 11.38, "b": 13.171, "c": 4.144}, "sites": [["Ca", "2a", 0, 0, 0], ["Ca", "4g", 0.0888, 0.2518, 0], ["Ca", "4g", 0.175, 0.5145, 0], ["Ga", "4h", 0.1723, 0.7121, 0.5], ["As", "4g", 0.1613, 0.8185, 0], ["As", "4h", 0.019, 0.407, 0.5], ["As", "4h", 0.1561, 0.0976, 0.5]], "relaxed_in": "r²SCAN", "starting_structure": "a measured one from the Crystallography Open Database"}, "ground_state": {"method": "r²SCAN", "program": "our DFT code", "energy_above_hull_meV_per_atom": 0, "magnetic_order": "none"}, "notes_on_the_results": {"notes": ["Charges from +1 to −1 were calculated, in a supercell of 78 atoms whose images lie 11.4 Å apart. There, at one mean-value k-point, away from Γ, VASP relaxed ten defect structures with PBEsol, and then, with r²SCAN, the best at each charge that the defect held. A relaxation stops, often at its first step in the second functional, once it is predicted to gain under 4 meV more in the first or 8 meV in the second, and that gain is counted. One that runs out of steps may have up to 50 meV left. The size correction (after Kumagai and Oba) uses a static permittivity of 15.6 to 19.2 by axis, from our DFT code's perturbation theory with r²SCAN. That functional gives this crystal a direct gap of only 0.39 eV, so the permittivity is a rough one, from a coarse k-mesh that avoids the points of high symmetry. Of three sites it is on the one that is lowest at a charge of −1, by 0.32 and 0.85 eV in PBEsol. Its other charges were started only there, and on another site its levels may differ.", "VASP then ran HSE06 on two of the defect's structures and on the perfect cell, with the atoms held. Those are the states that were stable in r²SCAN or might become so, and the hybrid hasn't tested any other charge. The valence-band top is the perfect cell's highest level, moved by r²SCAN's step from its k-point to the true top, and the gap of 0.7 eV is HSE06's by our DFT code.", "As the Fermi level rises through the gap, the defect's charge seems to go from +1 to −1. (+1/−1) isn't settled: at a charge of 0, not every starting structure settled in the search for a distortion that traps its hole. Whatever that state's energy, the charges +1 and −1 cross 0.34 eV above the valence-band top and 0.36 eV below the conduction-band bottom, so the acceptor level is at least that deep. The charge of +1 may not be stable at all, since the state at a charge of 0 may lie lower.", "Counting from the valence-band top, the study from r²SCAN's energies, in the same gap, has (+1/−1) unsettled at 0.31 eV. Not all of that study's levels are settled.", "At a charge of −1, it has 1 As at 2.66 Å, 1 Ga at 2.72 Å and 4 Ca at 3.04 to 3.10 Å, where As had 1 As at 2.49 Å, 1 Ga at 2.68 Å and 4 Ca at 3.02 to 3.07 Å. At a charge of +1, it has 1 As at 2.58 Å, 1 Ga at 2.73 Å and 2 Ca at 3.12 Å, where As had 1 As at 2.49 Å, 1 Ga at 2.68 Å and 2 Ca at 3.02 Å.", "Not every starting structure settled in the search for a distortion that traps a hole at a charge of −1, so a lower state at a charge of 0 may have been missed.", "The remaining notes are on the crystal's structure and ground state.", "In r²SCAN, a gap as narrow as this crystal's is often half the real one, or less."], "on_the_method": {"known_error": "Only two deep acceptors' levels were checked, which were 0.06 and 0.13 eV deeper than measured."}}, "run_times": {"this_property": ["Our DFT code, r²SCAN single point (26 atoms, 20 k-points): 24 s on 4 vCPUs (AMD EPYC).", "Our DFT code, HSE06 single point with band energies (26 atoms, 24 k-points, bands at 2 k-points): 5.7 min on 32 vCPUs (AMD EPYC).", "Our DFT code, r²SCAN single point with band energies (26 atoms, 32 k-points, bands at 4 k-points): 29 s on 4 vCPUs (AMD EPYC).", "Our DFT code, r²SCAN DFPT permittivity and Born charges with their ground state (26 atoms, 12 k-points): 6.8 min on 16 vCPUs (AMD EPYC).", "Our DFT code, r²SCAN DFPT Γ-point phonons with their ground state (26 atoms, 12 k-points): 34 min on 16 vCPUs (AMD EPYC).", "pydefect, finite-size charge corrections, 12 runs: 2 to 3 s each on 4 vCPUs (AMD EPYC), summing to 29 s.", "Its runs, timed or not, include those on the perfect crystal, and the semilocal search for the defect's structures."]}}